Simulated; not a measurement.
{"formula": "LaPt2Cu3", "space_group": "Cmmm", "property": "relaxed structure and formation energy", "method": {"name": "r²SCAN", "program": "our DFT code", "known_error": "On alloys and other crystals with few anions or none in our tests, it missed measured formation enthalpies by 0.05 eV per atom and volumes by 1.5% on average. Its competing phases and elements may have used one too. Put on one zero, their energies agreed within 0.13 meV per atom in nine of ten, but about one magnetic run in fifty ended in another state."}, "notes": ["A learned potential took the relaxation's first steps, and DFT finished it. No distortion of lower symmetry was looked for, except any that an order of spins or orbitals brings, so the crystal may be unstable against one.", "The values with spin–orbit coupling rest on a further run, with no atom moved. All the others leave it out. In our tests on six compounds, our DFT code and VASP differed by 0.01 eV per atom on average in the coupling's effect on the formation energy.", "The hull is built from a list of measured and predicted phases of these elements, in the same method. Most of those were relaxed by a learned potential and then loosely by DFT, which in a few left the potential's cell as it was.", "In our tests the cohesive energies of 22 transition metals missed by 0.4 eV per atom on average, and a compound carries its elements' errors in proportion.", "The states at the Fermi level are averaged over about 0.1 eV.", "A label such as Cu1 counts that element's sites, in the structure's order.", "The formation energy is relative to double hcp La, fcc Pt and fcc Cu."], "structure": {"cell": {"a": 5.553, "b": 8.772, "c": 4.068}, "sites": [["La", "2a", 0, 0, 0], ["Pt", "4f", 0.25, 0.25, 0.5], ["Cu", "2c", 0.5, 0, 0.5], ["Cu", "4i", 0, 0.3433, 0]], "relaxed_in": "r²SCAN", "before_relaxation": {"source": "a guess, made by putting other elements into another crystal's structure, and relaxing or resizing it with learned potentials", "space_group": "Cmmm", "cell": {"a": 5.555, "b": 8.735, "c": 4.071}, "sites": [["La", "2a", 0, 0, 0], ["Pt", "4f", 0.25, 0.25, 0.5], ["Cu", "2c", 0.5, 0, 0.5], ["Cu", "4i", 0, 0.3454, 0]]}}, "values": {"formation_energy_eV_per_atom": -0.632, "energy_above_hull_meV_per_atom": 0, "cohesive_energy_eV_per_atom": 5.13, "band_gap_eV": 0.0, "states_at_fermi_level_per_eV_per_atom": 0.32, "unenhanced_sommerfeld_coefficient_mJ_per_K2_per_mol_of_atoms": 0.76, "density_g_per_cm3": 12.06, "volume_Å3_per_atom": 16.51, "magnetic_order": "none", "formation_energy_with_spin_orbit_eV_per_atom": -0.618, "band_gap_with_spin_orbit_eV": 0.0, "states_at_fermi_level_with_spin_orbit_per_eV_per_atom": 0.32, "dimensions_of_bonding": 3, "is_polar": false, "nearest_neighbours_Å": {"Cu–Cu": 2.45, "Pt–Cu": 2.59, "La–Cu": 3.01}, "neighbours": {"La": "10 Cu (2 at 3.01, 4 at 3.10 and 4 at 3.44 Å) and 8 Pt at 3.30 Å", "Pt": "6 Cu (4 at 2.59 and 2 at 2.60 Å), 2 Pt at 2.78 Å and 4 La at 3.30 Å [distorted icosahedron]", "Cu1": "4 Cu at 2.45 Å, 4 Pt at 2.60 Å and 4 La at 3.44 Å [icosahedron]", "Cu2": "3 Cu (2 at 2.45 and 1 at 2.75 Å), 4 Pt at 2.59 Å and 3 La (1 at 3.01 and 2 at 3.10 Å)"}, "lowest_mixture_of_other_formulas": [{"formula": "La2Pt5Cu5", "space_group": "Pmmm", "share_of_atoms": 0.667, "formation_energy_eV_per_atom": -0.688, "structure_is_by_analogy": true}, {"formula": "Cu", "share_of_atoms": 0.222}, {"formula": "LaPt", "space_group": "Cmcm", "share_of_atoms": 0.111, "formation_energy_eV_per_atom": -1.273, "structure_is_from": "the Materials Project"}], "energy_above_that_mixture_meV_per_atom": -32}, "notes_on_the_results": {"notes": ["Learned potentials relaxed some other structures of this formula and put them higher, and DFT didn't calculate them. The nearest is in space group P6/mmm, and is estimated to lie about 60 meV per atom higher.", "The relaxed crystal is itself among the listed phases, one built by analogy with a form of LaCu₃Al₂.", "No lower state came from starting with parallel spins."]}, "run_times": {"relaxation_and_ground_state": ["The learned potential PET-MAD, first guess at the structure, which DFT may not use (6 atoms): 12 s on 4 vCPUs (AMD EPYC).", "Our DFT code, r²SCAN single point, 5 runs (6 atoms): from 7 s (90 k-points, spin-polarised) to 18 s (864 k-points) on 4 vCPUs (AMD EPYC), summing to 64 s.", "Our DFT code, r²SCAN relaxation (6 atoms, 441 k-points, 5 steps): 19 s on 4 vCPUs (AMD EPYC).", "Our DFT code, r²SCAN single point with band energies (6 atoms, 420 k-points, bands at 347 k-points): 11 s on 16 vCPUs (AMD EPYC).", "Our DFT code, r²SCAN single point with density of states (6 atoms, 216 k-points, 1,728-point k-mesh for the density of states): 17 s on 4 vCPUs (AMD EPYC).", "Our DFT code, r²SCAN+SOC single point with density of states (6 atoms, 216 k-points, 1,728-point k-mesh for the density of states): 32 s on 16 vCPUs (AMD EPYC).", "Together these used 19 vCPU-minutes."]}}